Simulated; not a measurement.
{"formula": "Zr15VO32", "space_group": "P1", "property": "orbital make-up of the electronic states", "method": {"name": "r²SCAN+U (U = 1 eV on V), with Löwdin's projections of the states", "program": "our DFT code", "known_error": "In our tests on eleven compounds of Cr to Ni, VASP's U, which acts on other orbitals than our DFT code's, gave the d states 1 to 9 points more of the valence edge, in one made the lowest empty state another band's, and moved the d states' centre up by up to 0.4 eV and the anion's p down by up to 0.6 in the five where those were compared, while another choice of orbitals often changes a share by 10 to 60% of itself."}, "notes": ["Our DFT code projects the states on free atoms' orbitals, made orthogonal by Löwdin's method, and our own script averages over energy, so counts and shares are approximate.", "A shell's centre is the mean energy of the middle 80% of its filled states, over all its element's atoms, and its marks are the means around their 10% and 90% points. Its count includes its share of the bonds, so a formally empty shell has one too.", "What a shell has below the lowest energy that is counted, as in the 2s bands of N, O and F, is left out, so its count can be short.", "Energies are from the valence-band top, and states are counted down to −12 eV. A shell may have gaps between its marks, so its centre is a mean and needn't be a level. Weight in a distant band can pull a mark far out, and the centre too.", "The U lowers the filled states of the shell that it acts on and raises the empty ones, so these figures depend on its size.", "The shares of the highest filled and the lowest empty state are means over any states that are degenerate with them. Those within 0.3 eV can differ, since a flatter band nearby can outweigh that state.", "The rest of the states lies in shells that aren't named, such as most elements' outer s, or in no orbital, as between the atoms. Most metals' empty p shells aren't projected on, so their neighbours' counts and shares take in part of that weight.", "The remaining notes are on the crystal's structure and ground state.", "r²SCAN+U can choose the wrong magnetic order, or give one to a crystal that really has none.", "A U can give moments to a compound with one d electron that really has none, as it does the metal SrVO₃, and VO₂, whose ions really pair."], "caution": "The crystal's structure or ground state is in some doubt; see the notes after the results.", "structure": {"cell": {"a": 5.176, "b": 10.287, "c": 10.709, "alpha": 98.96, "beta": 90.37, "gamma": 90.63}, "sites": [["Zr", "1a", 0, 0, 0], ["Zr", "1a", 0.0085, 0.0003, 0.5019], ["Zr", "1a", -0.002, 0.5074, 0.0067], ["Zr", "1a", 0.4194, 0.997, 0.7527], ["Zr", "1a", 0.4226, 0.5014, 0.254], ["Zr", "1a", 0.4222, 0.0012, 0.2502], ["Zr", "1a", 0.4922, 0.7256, 0.0388], ["Zr", "1a", 0.5141, 0.223, 0.5391], ["Zr", "1a", 0.5067, 0.7232, 0.5465], ["Zr", "1a", 0.5066, 0.2296, 0.0397], ["Zr", "1a", 0.914, 0.7165, 0.7937], ["Zr", "1a", 0.9181, 0.7271, 0.2932], ["Zr", "1a", 0.9265, 0.225, 0.7896], ["Zr", "1a", 0.9265, 0.2259, 0.2897], ["Zr", "1a", 1.0089, 0.5026, 0.5065], ["V", "1a", 0.4219, 0.4804, 0.7384], ["O", "1a", 0.1376, 0.8944, 0.8248], ["O", "1a", 0.1421, 0.8961, 0.3256], ["O", "1a", 0.1501, 0.3947, 0.3271], ["O", "1a", 0.1781, 0.4075, 0.8179], ["O", "1a", 0.2149, 0.14, 0.6591], ["O", "1a", 0.2068, 0.6373, 0.1666], ["O", "1a", 0.2091, 0.1404, 0.1577], ["O", "1a", 0.22, 0.6283, 0.6684], ["O", "1a", 0.1743, 0.6532, 0.9271], ["O", "1a", 0.2181, 0.1406, 0.9074], ["O", "1a", 0.2177, 0.6392, 0.4149], ["O", "1a", 0.2247, 0.1386, 0.4082], ["O", "1a", 0.2849, 0.3978, 0.0721], ["O", "1a", 0.284, 0.8942, 0.5755], ["O", "1a", 0.2768, 0.897, 0.0758], ["O", "1a", 0.304, 0.3962, 0.5751], ["O", "1a", 0.6594, 0.3396, 0.7161], ["O", "1a", 0.6399, 0.8323, 0.2186], ["O", "1a", 0.6502, 0.3342, 0.2162], ["O", "1a", 0.6449, 0.8319, 0.7193], ["O", "1a", 0.6702, 0.5839, 0.879], ["O", "1a", 0.7074, 0.0919, 0.882], ["O", "1a", 0.7087, 0.5877, 0.3862], ["O", "1a", 0.712, 0.0883, 0.3835], ["O", "1a", 0.7261, 0.092, 0.6354], ["O", "1a", 0.7248, 0.5863, 0.6343], ["O", "1a", 0.7179, 0.0906, 0.1324], ["O", "1a", 0.7175, 0.5912, 0.1341], ["O", "1a", 0.7821, 0.8321, 0.4701], ["O", "1a", 0.7671, 0.8337, 0.9665], ["O", "1a", 0.7946, 0.3299, 0.4688], ["O", "1a", 0.7941, 0.3325, 0.9624]], "relaxed_in": "r²SCAN+U (U = 1 eV on V)", "starting_structure": "a calculated one from the Materials Project"}, "values": {"filled_shells": {"Zr 4d": {"electrons_per_atom": 1.7, "centre_eV": -4.21, "lower_mark_eV": -5.5, "upper_mark_eV": -2.3}, "V 3d": {"electrons_per_atom": 2.9, "centre_eV": -3.2, "lower_mark_eV": -5.3, "upper_mark_eV": 0.0}, "O 2p": {"electrons_per_atom": 4.9, "centre_eV": -3.24, "lower_mark_eV": -5.2, "upper_mark_eV": -1.6}}, "shares_within_0.3_eV_of_the_valence_band_top_percent": {"V 3d": 68, "O 2p": 26, "Zr 4d": 4, "the rest": 2}, "shares_within_0.3_eV_of_the_conduction_band_bottom_percent": {"V 3d": 73, "O 2p": 18, "Zr 4d": 6, "the rest": 3}, "shares_of_the_highest_filled_state_percent": {"V 3d": 68, "O 2p": 27, "Zr 4d": 3, "the rest": 2}, "shares_of_the_lowest_empty_state_percent": {"V 3d": 76, "O 2p": 15, "Zr 4d": 6, "the rest": 3}, "other_spins_edge_below_the_valence_band_top_eV": 0.91, "other_spins_edge_above_the_conduction_band_bottom_eV": 0.72, "top_and_bottom_have_opposite_spins": false}, "ground_state": {"method": "r²SCAN+U", "program": "our DFT code", "energy_above_hull_meV_per_atom": 16, "magnetic_order": "ferromagnetic", "kind_of_order_is_decided_in_this_method": false}, "notes_on_the_results": {"notes": ["The remaining notes are on the crystal's structure and ground state.", "The magnetic order is undecided, since the lowest states are too close to rank with confidence.", "The electrons with a U may settle in several states, and this is the lowest that a search found in this cell."]}, "run_times": {"this_property": ["Our DFT code, r²SCAN+U single point with density of states (48 atoms, 45 k-points, 396-point k-mesh for the density of states, spin-polarised): 18 min on 16 vCPUs (AMD EPYC)."]}}